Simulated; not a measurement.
{"formula": "Sr3Au4Bi2", "space_group": "C2/m", "property": "Bader charges", "method": {"name": "r²SCAN+rVV10, with Bader's analysis of the density", "program": "our DFT code", "known_error": "In our tests on over 100 crystals, our DFT code's and VASP's mean charges of an element differed by 0.01 e in the median, and by about 0.3 e at most, in perchlorates, where our DFT code's match a calculation with all the electrons."}, "notes": ["Sites are numbered by element in the order of the structure's list, and are given only where an element's atoms differ by 0.05 e or more.", "A Bader charge is not an oxidation state: in a salt it's usually smaller, and in an alloy it also counts how the atoms share the space.", "Our own script averages the atoms' charges, and gives any maximum of the density on a bond between two like atoms of a non-metal or metalloid to those atoms.", "Electrons between the atoms, as in an electride, count as an atom's unless the density has a maximum there.", "The values leave out spin–orbit coupling."], "values": {"mean_charges_e": {"Sr": 1.45, "Au": -0.8, "Bi": -0.57}, "charges_of_unlike_sites_e": {"Au1": -0.83, "Au2": -0.77}, "mean_basin_volumes_Å3": {"Sr": 19.6, "Au": 30.0, "Bi": 35.4}}, "structure": {"cell": {"a": 11.83, "b": 4.751, "c": 9.417, "beta": 109.54}, "sites": [["Sr", "2a", 0, 0, 0], ["Sr", "4i", 0.3401, 0, 0.3276], ["Au", "4i", 0.0553, 0, 0.396], ["Au", "4i", 0.2753, 0, 0.949], ["Bi", "4i", 0.3844, 0, 0.7197]], "relaxed_in": "r²SCAN+rVV10", "starting_structure": "a calculated one from the Alexandria database"}, "ground_state": {"method": "r²SCAN+rVV10", "program": "our DFT code", "energy_above_hull_meV_per_atom": 28, "magnetic_order": "none"}, "run_times": {"this_property": ["Our DFT code, r²SCAN+rVV10 single point with Bader charges (9 atoms, 450 k-points): 22 s on 16 vCPUs (AMD EPYC)."]}}